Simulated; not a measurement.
{"formula": "Ca6GeO8", "space_group": "Fm-3m", "property": "phonon spectrum", "method": {"name": "harmonic phonons by finite displacements in r²SCAN", "program": "The DFT code for the forces and phonopy 4.13 for the interpolation, with our own scripts for the force constants and sums", "known_error": "In our tests of r²SCAN on insulators without moments, the highest optical frequency at Γ, without any longitudinal shift, was typically 1.3% from the measured one (91 crystals) and the entropy at 298 K 1.2% (62), with nine in ten within about 6 and 4%, but one soft polar mode was 30% too low."}, "notes": ["The force constants are from frozen waves at 6 distinct wavevectors, on a superlattice that is at least 18 Å across.", "The LO–TO splitting is from Born charges and ε∞ found by perturbation theory with r²SCAN.", "The optical frequencies at Γ are without the shift of the longitudinal modes.", "The sums over the modes are given whether or not the crystal survives to each temperature, and leave out anharmonicity and thermal expansion.", "An instability between the calculated wavevectors could be missed, as could a weak one to a uniform strain.", "The Debye temperature is that of a Debye spectrum with the same mean frequency, and can lie far from the usual one, which rests on the sound waves.", "The dispersion's lines are in the reciprocal axes of the conventional cell, and run from Γ up to the wave that doubles the primitive cell. A point with * is interpolated, which is least sure for the lowest branches, and can make a real mode imaginary. At ζ = 0 the longitudinal modes have their shift for that direction.", "The remaining notes are on the crystal's structure and ground state.", "The gap in r²SCAN is typically 20 to 30% too narrow, by our tests."], "values": {"has_imaginary_modes": false, "highest_frequency_cm-1": 597, "optical_frequencies_at_gamma_cm-1": [135, 135, 135, 191, 191, 191, 193, 193, 193, 214, 214, 274, 274, 274, 310, 310, 310, 312, 312, 327, 327, 327, 358, 358, 358, 367, 367, 367, 377, 377, 377, 395, 395, 395, 407, 468, 468, 468, 524, 524, 524, 535], "highest_longitudinal_frequency_at_gamma_cm-1": 597, "frequencies_at_zone_boundary_cm-1": {"L": [108, 108, 134, 150, 150, 173, 173, 192, 193, 215, 231, 231, 238, 238, 250, 250, 265, 289, 289, 318, 318, 319, 329, 341, 341, 344, 345, 345, 361, 361, 372, 375, 378, 378, 406, 426, 426, 470, 484, 484, 489, 489, 523, 566, 580], "X": [121, 121, 140, 143, 143, 194, 194, 203, 208, 208, 212, 219, 222, 238, 271, 271, 280, 280, 281, 303, 303, 314, 314, 326, 344, 344, 345, 365, 365, 369, 369, 369, 380, 405, 424, 443, 443, 446, 446, 497, 513, 513, 518, 535, 545]}, "dispersion_cm-1": {"(ζ, 0, 0)": {"ζ = 0": [0, 0, 0, 135, 135, 135, 191, 191, 192, 193, 193, 193, 214, 214, 274, 274, 287, 310, 310, 312, 312, 327, 327, 327, 338, 358, 358, 367, 367, 367, 377, 377, 377, 386, 395, 395, 407, 464, 468, 468, 524, 524, 524, 535, 597], "ζ = 1/2": [76, 76, 132, 139, 147, 147, 182, 182, 208, 209, 209, 209, 213, 226, 266, 266, 274, 302, 302, 303, 321, 321, 326, 326, 358, 358, 361, 361, 365, 365, 372, 372, 384, 390, 394, 407, 407, 463, 463, 476, 521, 521, 523, 536, 578], "ζ = 1": [121, 121, 140, 143, 143, 194, 194, 203, 208, 208, 212, 219, 222, 238, 271, 271, 280, 280, 281, 303, 303, 314, 314, 326, 344, 344, 345, 365, 365, 369, 369, 369, 380, 405, 424, 443, 443, 446, 446, 497, 513, 513, 518, 535, 545]}, "(ζ, ζ, 0)": {"ζ = 0": [0, 0, 0, 135, 135, 135, 191, 191, 192, 193, 193, 193, 214, 214, 274, 274, 287, 310, 310, 312, 312, 327, 327, 327, 338, 358, 358, 367, 367, 367, 377, 377, 377, 386, 395, 395, 407, 464, 468, 468, 524, 524, 524, 535, 597], "ζ = 1/2": [107, 112, 140, 143, 152, 181, 181, 182, 194, 202, 204, 222, 239, 245, 248, 254, 288, 292, 292, 317, 318, 319, 321, 332, 335, 340, 356, 362, 362, 363, 367, 368, 375, 390, 406, 418, 438, 461, 470, 483, 490, 508, 542, 543, 576], "ζ = 1": [121, 121, 140, 143, 143, 194, 194, 203, 208, 208, 212, 219, 222, 238, 271, 271, 280, 280, 281, 303, 303, 314, 314, 326, 344, 344, 345, 365, 365, 369, 369, 369, 380, 405, 424, 443, 443, 446, 446, 497, 513, 513, 518, 535, 545]}, "(ζ, ζ, ζ)": {"ζ = 0": [0, 0, 0, 135, 135, 135, 191, 191, 192, 193, 193, 193, 214, 214, 274, 274, 287, 310, 310, 312, 312, 327, 327, 327, 338, 358, 358, 367, 367, 367, 377, 377, 377, 386, 395, 395, 407, 464, 468, 468, 524, 524, 524, 535, 597], "ζ = 1/4*": [69, 69, 116, 134, 145, 145, 185, 185, 192, 203, 210, 210, 221, 221, 262, 262, 290, 300, 300, 322, 322, 323, 327, 327, 329, 360, 360, 362, 371, 371, 371, 375, 375, 387, 397, 401, 401, 466, 470, 470, 514, 514, 528, 545, 592], "ζ = 1/2": [108, 108, 134, 150, 150, 173, 173, 192, 193, 215, 231, 231, 238, 238, 250, 250, 265, 289, 289, 318, 318, 319, 329, 341, 341, 344, 345, 345, 361, 361, 372, 375, 378, 378, 406, 426, 426, 470, 484, 484, 489, 489, 523, 566, 580]}}, "density_of_states": {"bin_width_cm-1": 40, "percent_of_modes": [0, 1, 3, 8, 9, 10, 8, 11, 13, 15, 5, 7, 5, 5, 2]}, "mean_frequency_cm-1": 321, "mean_frequency_by_element_cm-1": {"Ca": 241, "Ge": 247, "O": 390}, "debye_temperature_of_the_mean_frequency_K": 615, "widest_gap_cm-1": 0, "zero_point_energy_meV_per_atom": 59.6, "vibrational_free_energy_meV_per_atom": {"50 K": 60, "100 K": 59, "200 K": 51, "298 K": 36, "600 K": -50, "1000 K": -219}, "vibrational_entropy_J_per_K_mol_atoms": {"50 K": 0.5, "100 K": 3.3, "200 K": 11.4, "298 K": 18.8, "600 K": 34.3, "1000 K": 46.6}, "isochoric_heat_capacity_J_per_K_mol_atoms": {"50 K": 1.7, "100 K": 7.2, "200 K": 16.2, "298 K": 20.2, "600 K": 23.6, "1000 K": 24.4}, "isochoric_specific_heat_at_298_K_J_per_g_K": 0.687, "mean_on_site_force_constant_N_per_m": {"Ca": 156, "Ge": 321, "O": 153}, "rms_displacement_along_one_axis_at_298_K_Å": {"Ca": 0.073, "Ge": 0.059, "O": 0.074}, "rms_displacement_along_one_axis_at_0_K_Å": {"Ca": 0.045, "Ge": 0.034, "O": 0.055}}, "structure": {"cell": {"a": 9.4}, "sites": [["Ca", "24d", 0, 0.25, 0.25], ["Ge", "4a", 0, 0, 0], ["O", "8c", 0.25, 0.25, 0.25], ["O", "24e", 0.2092, 0, 0]], "relaxed_in": "r²SCAN", "starting_structure": "a calculated one from the Alexandria database"}, "ground_state": {"method": "r²SCAN", "program": "dft", "energy_above_hull_meV_per_atom": 71, "magnetic_order": "none"}, "notes_on_the_results": {"notes": ["The zone's boundary is listed only where a wave doubles the cell. The softest mode there has 57% of its kinetic energy on Ca, 22% on Ge and 20% on O, and moves the atoms mostly across the wavevector. Ca moves furthest.", "The spectrum has no gap wider than 6 cm⁻¹."]}, "run_times": {"this_property": ["r²SCAN single point, 7 runs (15 atoms, 4×4×4 k-mesh): 9 to 24 s each on 4 vCPUs (AMD EPYC), summing to 2.4 min.", "r²SCAN single point, 27 runs: from 13 s (30 atoms, 32 k-points) to 54 s (60 atoms, 16 k-points) on 16 vCPUs (AMD EPYC), summing to 10 min.", "r²SCAN DFPT permittivity and Born charges with their ground state (15 atoms, 4×4×4 k-mesh, further k-points of its own for the field's response): 16 s on 16 vCPUs (AMD EPYC).", "phonopy, phonon spectrum and thermal properties from given force constants (15 atoms): 3 s on 4 vCPUs (AMD EPYC).", "phonopy, phonon density of states from given force constants (15 atoms): 3 s on 4 vCPUs (AMD EPYC).", "phonopy, phonon dispersion from given force constants (15 atoms): 2 s on 4 vCPUs (AMD EPYC).", "Together these used 3.0 vCPU-hours."]}}